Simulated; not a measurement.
{"what": "The least recoil energy that knocks MgF off a surface, as in sputtering and in the ion step of plasma atomic layer etching", "surface": "bare MgO(100), then modified (O replaced by 2 F: 12 in the cell, or 8.5 per nm²)", "kick": "It's given to the group MgF, led by its Mg, with ligands that it shared with its neighbours, along the outward normal. All its atoms get the same velocity, whereas a real collision usually hits one. Of a recoil of the Mg alone, only 56% would be the motion of the group as a whole, so its threshold could be quite different.", "series": "Other records change the material, its ending, the modifier, its coverage, the kicked atoms or the angle.", "method": "Born–Oppenheimer molecular dynamics in plane-wave PAW DFT, with r²SCAN in VASP, a cutoff of 400 eV and no dipole correction. It has Γ alone, Gaussian smearing of 0.08 eV, whose free energy it follows, and the PAW files F, Mg and O.", "search": "The kicked atoms are given one common velocity, and the rest start still, at 0 K. Velocity Verlet moves them on VASP's forces, with no thermostat and a time step that keeps each move under about 0.1 Å. As bonds stretch, the electrons are solved again from spin-polarised starts, and a lower state is taken. A trial near the threshold then goes back to about where that state became the lower. The energy that it still gains is added to the outward motion of the kicked atoms and their ligands. A trial ends once the leading atom has turned back, or has come clear, with whatever it carries, by 2.5 Å more than the covalent radii's sum and at least 4 Å, or by 0.8 Å less once it's over the whole slab and pulled by under 0.2 eV/Å. One that does neither in 1.6 ps or 700 steps, or that nears the slab's next image, counts as not leaving. One that is clear counts as leaving if it has energy to spare. That is its kinetic energy along the normal, less the binding that remains and the numerical drift of the total energy, of which a hot molecule, or one with atoms that weren't kicked, is charged only its rise's share. The binding comes from the slab and the fragment calculated apart, each neutral and as it stands. Kicks are tried until one that takes it off and one that doesn't lie within 6%. That assumes that a stronger kick never does less, which can fail where the atom runs into others or can take them with it. Where that seemed likely, a weaker kick was tried too.", "limits": "This is one site and one direction, and counts only the first flight. What leaves is taken to be neutral, and the electrons stay in their lowest state that was found. Their total spin is free to change, which a real flight may be too quick for, and would then cost more. There are no vibrations, which would spread the threshold, and no spin–orbit coupling, which would lower it for a heavy open-shell atom. It isn't the ion energy at which sputtering begins, since an ion passes on only part of its energy, and that has to be turned outwards.", "check_against_measurements": "Three thresholds in r²SCAN were checked against electron-beam damage. A threshold's largest part is the energy to free an atom, which was checked by 24 elements' cohesive energies, without zero-point or spin–orbit terms. In r²SCAN those are a mean of 0.36 eV (6%) off, and the differences between elements 0.51 eV (25%), of which 94% have the right sign. The three thresholds meet the marks that were set beforehand, and those differences miss theirs, of 20%. Neither check has a surface of this sort, so it's unchecked.", "slab": "Mg₄₈F₂₄O₃₆, over 141 Å². The slab was cut from the bulk crystal, with 3 planes, of which the lowest is held. Its back is bare and relaxed. The modified layer is the lowest, in r²SCAN+rVV10 in our DFT code, of those that learned potentials proposed after 27,425 trial structures. A plasma leaves a layer that is less ordered, and often thicker. Its lattice is r²SCAN+rVV10's, from our DFT code. Its free atoms were relaxed in r²SCAN in VASP, to a largest force of 0.04 eV/Å.", "threshold_in_r²SCAN": {"eV": 9.38, "between_eV": [9.194, 9.7], "found": "where the spare energy vanishes, by interpolation", "the_Mg_leaves_just_above_it_as": "MgF₂", "note": "After a kick of 9.194 eV, MgF₂ comes clear, but too slowly along the normal to get away. It then still has 1.3 eV of sideways motion, and wasn't followed further, so it might bounce off, and a kick under this threshold remove it in the end."}, "the_kicked_atoms": {"about": "In r²SCAN, before the kick. Bonds are judged by distance, up to 1.25 times the covalent radii's sum, but none is counted between a compound's cations, and only one for an H on a non-metal. Bader's charges scatter by about 0.1 e between like atoms.", "kicked_mass_Da": 43.3, "depth_of_the_Mg_under_the_highest_atom_Å": 0.0, "bonds_to_the_rest_Å": {"Mg–F": [1.89, 2.1, 2.1], "Mg–O": [2.04], "F–Mg": [1.9]}, "bonds_within_the_group_Å": {"Mg–F": [1.89]}, "Bader_charges_e": {"the_kicked_Mg": 1.71, "the_whole_group": 0.86, "mean_of_the_atoms_that_hold_it": {"F": -0.87, "Mg": 1.71, "O": -1.65}}, "the_slab's_gap_on_these_k_points_eV": 4.46}, "frozen_removal_energy": {"about": "The energy to take the kicked atoms far away with every atom frozen, theirs and the slab's, as single points on the r²SCAN structure. The slab and the free atoms are each neutral, and each the lowest that a few starting spins led to. The other methods start from r²SCAN's electronic states, and only rVV10 has long-range dispersion. Nothing relaxes, so it's more than a desorption energy.", "eV": {"r²SCAN": 10.1, "r²SCAN+rVV10": 10.27, "PBEsol": 9.58, "RPBE": 8.58, "HSE06": 10.08}, "the_methods": "agree that it costs energy", "spread_eV": 1.68, "spread_%_of_r²SCAN's": 16.7, "moments_in_r²SCAN_μB": {"free MgF": 1, "the slab that is left": 0.94}}, "trials_in_r²SCAN": [{"kick_eV": 8.715, "outcome": "the Mg turned back", "after_fs": 172, "steps_calculated": 89, "highest_rise_of_the_group's_centre_Å": 3.37, "drift_of_the_total_energy_%_of_the_kick": -2.0}, {"kick_eV": 9.194, "outcome": "MgF₂ comes clear, but would fall back", "after_fs": 185, "steps_calculated": 97, "highest_rise_of_the_group's_centre_Å": 3.68, "kinetic_energy_along_the_normal_eV": 0.0, "binding_that_remains_eV": 0.13, "spare_eV": -0.13, "drift_of_the_total_energy_%_of_the_kick": 0.0}, {"kick_eV": 9.7, "outcome": "MgF₂ leaves", "after_fs": 167, "steps_calculated": 92, "highest_rise_of_the_group's_centre_Å": 3.99, "kinetic_energy_along_the_normal_eV": 0.16, "binding_that_remains_eV": -0.05, "spare_eV": 0.22, "drift_of_the_total_energy_%_of_the_kick": -0.1}, {"kick_eV": 13.68, "outcome": "MgF₂ leaves", "after_fs": 110, "steps_calculated": 82, "highest_rise_of_the_group's_centre_Å": 4.52, "kinetic_energy_along_the_normal_eV": 1.59, "binding_that_remains_eV": 0.14, "spare_eV": 1.57, "drift_of_the_total_energy_%_of_the_kick": -1.4}, {"kick_eV": 14.44, "outcome": "MgF₂ leaves", "after_fs": 120, "steps_calculated": 90, "highest_rise_of_the_group's_centre_Å": 4.82, "kinetic_energy_along_the_normal_eV": 1.43, "binding_that_remains_eV": 0.1, "spare_eV": 1.43, "drift_of_the_total_energy_%_of_the_kick": -1.1}], "the_slowest_flight_that_left": {"about": "In r²SCAN, after the kick of 9.7 eV. The rise, the kinetic energy and the pull are along the normal, for the centre of mass of the kicked atoms with any ligands that hung on them, less any that have broken away. Their moment is that within the PAW spheres, which hold only part of it.", "columns": ["fs", "rise_Å", "kinetic_energy_eV", "the_cell's_potential_energy_eV", "pull_back_eV_per_Å", "moment_μB"], "rows": [[8.3, 0.53, 8.48, 1.2, 3.36, 0.0], [17.18, 1.05, 6.66, 2.81, 3.62, 0.0], [26.19, 1.51, 5.03, 3.86, 3.41, 0.0], [37.92, 2.01, 3.39, 4.48, 3.1, 0.0], [53.57, 2.53, 1.79, 4.52, 2.89, 0.0], [74.62, 3.03, 1.12, 5.45, -0.22, 0.0], [99.52, 3.51, 0.37, 6.12, 2.58, 0.0]], "hardest_pull_eV_per_Å": 3.66, "at_a_rise_of_Å": 1.13, "as_MgF₂_comes_clear": {"angle_from_the_normal_deg": 67, "kinetic_energy_of_its_sideways_motion_eV": 0.9, "kinetic_energy_of_its_rotation_and_vibration_eV": 1.52, "kinetic_energy_of_the_slab_eV": 1.02, "largest_move_of_an_atom_of_the_slab_Å": 0.54}}, "tests_of_the_method": {"The frozen removal energy in r²SCAN on a shifted 2×2 mesh": {"eV": 10.09, "difference_eV": -0.01, "difference_%": -0.1}}, "structure": {"about": "In Å, with atoms counted from 0.", "cell": [[11.866, 0.0, 0.0], [0.0, 11.866, 0.0], [0.0, 0.0, 20.3]], "symbols": ["Mg", "Mg", "Mg", "Mg", "Mg", "Mg", "Mg", "Mg", "Mg", "Mg", "Mg", "Mg", "Mg", "Mg", "Mg", "Mg", "O", "O", "O", "O", "O", "O", "O", "O", "O", "O", "O", "O", "O", "O", "O", "O", "Mg", "Mg", "Mg", "Mg", "O", "O", "O", "O", "Mg", "Mg", "Mg", "Mg", "O", "F", "F", "F", "F", "F", "F", "Mg", "Mg", "Mg", "Mg", "O", "O", "O", "O", "Mg", "Mg", "Mg", "Mg", "O", "F", "F", "F", "F", "Mg", "Mg", "Mg", "Mg", "O", "O", "O", "O", "Mg", "Mg", "Mg", "Mg", "O", "F", "F", "F", "F", "F", "F", "Mg", "Mg", "Mg", "Mg", "O", "O", "O", "O", "Mg", "Mg", "Mg", "Mg", "O", "F", "F", "F", "F", "F", "F", "F", "F"], "positions": [[11.847, 11.859, 2.04], [11.847, 2.96, 2.04], [11.847, 5.926, 2.04], [11.847, 8.892, 2.04], [2.948, 11.859, 2.04], [2.948, 2.96, 2.04], [2.948, 5.926, 2.04], [2.948, 8.892, 2.04], [5.915, 11.859, 2.04], [5.915, 2.96, 2.04], [5.915, 5.926, 2.04], [5.915, 8.892, 2.04], [8.881, 11.859, 2.04], [8.881, 2.96, 2.04], [8.881, 5.926, 2.04], [8.881, 8.892, 2.04], [1.464, 1.476, 2.0], [1.464, 4.442, 2.0], [1.464, 7.408, 2.0], [1.464, 10.375, 2.0], [4.431, 1.476, 2.0], [4.431, 4.442, 2.0], [4.431, 7.408, 2.0], [4.431, 10.375, 2.0], [7.397, 1.476, 2.0], [7.397, 4.442, 2.0], [7.397, 7.408, 2.0], [7.397, 10.375, 2.0], [10.364, 1.476, 2.0], [10.364, 4.442, 2.0], [10.364, 7.408, 2.0], [10.364, 10.375, 2.0], [1.465, 1.477, 4.108], [1.516, 4.391, 4.082], [1.465, 7.409, 4.16], [1.413, 10.427, 4.083], [11.847, 11.859, 4.026], [11.86, 2.946, 4.208], [11.849, 5.926, 4.148], [11.834, 8.905, 4.209], [8.978, 11.759, 6.354], [10.363, 4.442, 8.275], [11.847, 5.926, 6.215], [11.746, 8.991, 6.355], [1.465, 7.409, 6.238], [10.428, 7.34, 6.121], [11.693, 3.107, 8.221], [10.364, 10.376, 6.139], [10.296, 13.408, 6.121], [9.026, 5.77, 8.222], [11.847, 5.924, 8.191], [4.432, 4.443, 4.108], [4.482, 7.358, 4.082], [4.432, 10.376, 4.16], [4.379, 13.393, 4.083], [14.814, 14.826, 4.026], [14.827, 5.913, 4.208], [14.815, 8.893, 4.148], [14.801, 11.871, 4.209], [11.945, 14.726, 6.354], [13.329, 7.408, 8.275], [14.814, 8.893, 6.215], [14.713, 11.958, 6.355], [4.431, 10.376, 6.238], [13.395, 10.306, 6.121], [13.331, 13.342, 6.139], [13.262, 16.374, 6.121], [14.813, 8.891, 8.191], [7.398, 7.409, 4.108], [7.448, 10.324, 4.082], [7.398, 13.342, 4.16], [7.346, 16.359, 4.083], [17.78, 17.792, 4.026], [17.793, 8.879, 4.208], [17.781, 11.859, 4.148], [17.767, 14.838, 4.209], [14.911, 17.692, 6.354], [16.295, 10.374, 8.275], [17.78, 11.859, 6.215], [17.679, 14.924, 6.355], [7.398, 13.342, 6.238], [16.361, 13.273, 6.121], [17.626, 9.04, 8.221], [16.297, 16.309, 6.139], [16.228, 19.341, 6.121], [14.958, 11.703, 8.222], [17.78, 11.857, 8.191], [10.365, 10.376, 4.108], [10.415, 13.291, 4.082], [10.365, 16.309, 4.16], [10.312, 19.326, 4.083], [20.747, 20.758, 4.026], [20.76, 11.846, 4.209], [20.748, 14.826, 4.148], [20.733, 17.804, 4.209], [17.878, 20.658, 6.354], [19.262, 13.341, 8.275], [20.747, 14.825, 6.215], [20.646, 17.89, 6.355], [10.364, 16.308, 6.238], [19.328, 16.239, 6.121], [19.264, 19.275, 6.139], [19.195, 22.307, 6.121], [17.924, 14.669, 8.222], [14.659, 6.073, 8.221], [20.592, 12.006, 8.221], [11.992, 8.737, 8.222], [8.881, 2.958, 8.191]], "held_atoms": [0, 1, 2, 3, 4, 5, 6, 7, 8, 9, 10, 11, 12, 13, 14, 15, 16, 17, 18, 19, 20, 21, 22, 23, 24, 25, 26, 27, 28, 29, 30, 31], "kicked_atoms": [41, 46], "direction_of_the_kick": [0, 0, 1], "moves_of_over_0.2_Å_by_the_end_of_the_trial_at_9.7_eV": {"Mg 41": [-1.02, 1.01, 3.51], "Mg 42": [0.06, -0.05, 0.23], "F 45": [0.04, -0.08, 0.29], "F 46": [-3.47, 3.47, 4.59], "F 49": [1.04, -1.07, 2.01], "F 50": [0.49, 0.09, 0.08], "Mg 60": [0.24, 0.04, 0.07], "Mg 95": [0.12, -0.16, 0.09], "Mg 96": [-0.11, -0.28, 0.08], "Mg 97": [0.01, -0.09, 0.26], "Mg 98": [0.14, -0.17, 0.06], "O 99": [0.05, -0.07, 0.2], "F 100": [0.06, -0.06, 0.3], "F 101": [0.11, -0.14, 0.25], "F 103": [-0.14, -0.26, 0.11], "F 104": [0.44, 0.21, 0.01], "F 105": [-0.25, -0.45, 0.01], "F 106": [0.22, 0.09, 0.11], "F 107": [-0.19, -0.5, 0.11]}}, "run_times": ["r²SCAN relaxation in VASP (108 atoms): 453 s on 32 vCPUs (Intel Xeon).", "single point in VASP (r²SCAN), 8 runs (105 to 108 atoms): 71 to 1,178 s each on 32 vCPUs (AMD EPYC, Intel Xeon).", "single points of a free atom or molecule in VASP, in several spin states (r²SCAN), 5 runs (2 to 3 atoms): 74 to 147 s each on 16 vCPUs (AMD EPYC, Intel Xeon).", "a leg of a r²SCAN trajectory in VASP, 9 runs (108 atoms): 1,456 to 4,575 s each on 32 vCPUs (AMD EPYC, Intel Xeon).", "single points in VASP (r²SCAN, r²SCAN+rVV10, PBEsol, RPBE), 2 runs (106 to 108 atoms): 121 to 315 s each on 32 vCPUs (Intel Xeon).", "single points of a free atom or molecule in VASP, in several spin states (r²SCAN, r²SCAN+rVV10, PBEsol, RPBE) (2 atoms): 101 s on 16 vCPUs (AMD EPYC).", "r²SCAN single point in VASP, with Bader's charges by critic2 (108 atoms): 241 s on 32 vCPUs (AMD EPYC).", "single points in VASP (r²SCAN, HSE06), 2 runs (106 to 108 atoms): 464 to 775 s each on 32 vCPUs (AMD EPYC).", "single points of a free atom or molecule in VASP, in several spin states (r²SCAN, HSE06) (2 atoms): 129 s on 16 vCPUs (AMD EPYC)."]}